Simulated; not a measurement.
{"series": "The ions of CrBrₙ, in the gas", "what_changes": "the number of Br ligands, n", "about": "These values are gathered from the members' own records, and the series may have further members that aren't given here. A pair of members is compared in the methods that have both. The methods disagree on it if two put it in opposite orders, each by more than any stated margin, and it's otherwise too close to tell if one is within that margin. Signs are counted likewise. A percentage is null where the mean size is within the margin. Agreement between methods doesn't show that they're right.", "quantities": [{"quantity": "the vertical ionisation energy, in eV", "methods_and_checks": ["Single points in PySCF, in a triple-zeta basis with diffuse functions (quadruple zeta for CCSD(T)), on ωB97X-D3(BJ) structures, with a shared spin–orbit shift and, unless the value is vertical, zero-point energy. A member may never have been made. The check that follows covers only the members that are marked as within it. On 24 measured vertical ionisation energies of transition metals' compounds (d⁰ and d¹⁰ halides and oxides, metallocenes and two carbonyls), ωB97M-V is off by a mean of 0.22 eV (2.3%), which passes the limit of 5% that was set beforehand, as do its trends."], "members": [{"member": "CrBr", "note": "In r²SCAN-D4, CrBr⁺ at the neutral's structure slid away from the electronic state that it started in.", "ωB97M-V": 8.22, "PBE0-D3(BJ)": 8.34, "r²SCAN-D4": 8.31, "B2GP-PLYP-D3(BJ)": 8.29, "CCSD(T)": 8.25}, {"member": "CrBr2", "note": "In ωB97M-V, CrBr2⁺ at the neutral's structure is a mixture of spins (⟨S²⟩ is 4.14, against 3.75 for a pure quartet), and no energy is corrected for that.", "ωB97M-V": 9.79, "PBE0-D3(BJ)": 9.45, "r²SCAN-D4": 9.08, "B2GP-PLYP-D3(BJ)": 9.95, "CCSD(T)": 9.59}, {"member": "CrBr3", "note": "In ωB97M-V, CrBr3⁺ at the neutral's structure is a mixture of spins (⟨S²⟩ is 2.50, against 2.00 for a pure triplet), and no energy is corrected for that.", "ωB97M-V": 10.13, "PBE0-D3(BJ)": 9.8, "r²SCAN-D4": 9.31, "B2GP-PLYP-D3(BJ)": 10.48, "CCSD(T)": 9.9}, {"member": "CrBr4", "note": "ωB97M-V is 0.50 eV from CCSD(T) for this value, so the main value is unsure. CCSD(T) is unsure, since its triples move it by 0.68 eV for this value. Its own record has more doubts.", "ωB97M-V": 10.19, "PBE0-D3(BJ)": 9.8, "r²SCAN-D4": 9.29, "B2GP-PLYP-D3(BJ)": 10.95, "CCSD(T)": 9.68}], "agreement": {"margin": 0.05, "all methods": {"on_each_member's_sign": {"agree": 4, "disagree": 0}, "on_each_pair's_order": {"agree": 5, "disagree": 1}}, "PBE0-D3(BJ) against ωB97M-V": {"on_each_member's_sign": {"agree": 4, "disagree": 0}, "on_each_pair's_order": {"agree": 5, "disagree": 0, "too_close_to_tell": 1}, "mean_difference": -0.235, "mean_absolute_difference_as_percent_of_the_mean_size": 3.1, "mean_absolute_difference_in_changes_between_members_as_percent_of_their_mean_size": 24.6}, "r²SCAN-D4 against ωB97M-V": {"on_each_member's_sign": {"agree": 4, "disagree": 0}, "on_each_pair's_order": {"agree": 5, "disagree": 0, "too_close_to_tell": 1}, "mean_difference": -0.585, "mean_absolute_difference_as_percent_of_the_mean_size": 6.6, "mean_absolute_difference_in_changes_between_members_as_percent_of_their_mean_size": 49.3}, "B2GP-PLYP-D3(BJ) against ωB97M-V": {"on_each_member's_sign": {"agree": 4, "disagree": 0}, "on_each_pair's_order": {"agree": 6, "disagree": 0}, "mean_difference": 0.335, "mean_absolute_difference_as_percent_of_the_mean_size": 3.5, "mean_absolute_difference_in_changes_between_members_as_percent_of_their_mean_size": 36.2}, "CCSD(T) against ωB97M-V": {"on_each_member's_sign": {"agree": 4, "disagree": 0}, "on_each_pair's_order": {"agree": 5, "disagree": 1}, "mean_difference": -0.228, "mean_absolute_difference_as_percent_of_the_mean_size": 2.5, "mean_absolute_difference_in_changes_between_members_as_percent_of_their_mean_size": 26.4}}}, {"quantity": "the adiabatic ionisation energy, in eV", "methods_and_checks": ["Single points in PySCF, in a triple-zeta basis with diffuse functions (quadruple zeta for CCSD(T)), on ωB97X-D3(BJ) structures, with a shared spin–orbit shift and, unless the value is vertical, zero-point energy. A member may never have been made. Each ion has the lowest form that any start reached. Other isomers weren't searched for, and may lie lower. The check that follows covers only the members that are marked as within it. On 23 measured adiabatic ionisation energies of transition metals' compounds (small oxides, carbonyls, Cp compounds and three monofluorides), ωB97M-V is off by a mean of 0.22 eV (2.9%), which passes the limit of 5% that was set beforehand, as do its trends."], "members": [{"member": "CrBr", "note": "In r²SCAN-D4, CrBr⁺ slid away from the electronic state that it started in.", "ωB97M-V": 8.16, "PBE0-D3(BJ)": 8.28, "r²SCAN-D4": 8.26, "B2GP-PLYP-D3(BJ)": 8.23, "CCSD(T)": 8.18}, {"member": "CrBr2", "note": "In the reference determinant of B2GP-PLYP-D3(BJ), CrBr2⁺ is a mixture of spins (⟨S²⟩ is 4.09, against 3.75 for a pure quartet), which makes B2GP-PLYP-D3(BJ) less sure.", "ωB97M-V": 9.57, "PBE0-D3(BJ)": 9.35, "r²SCAN-D4": 9.01, "B2GP-PLYP-D3(BJ)": 9.26, "CCSD(T)": 9.37}, {"member": "CrBr3", "note": "The methods disagree on the spin of CrBr3⁺: the singlet is lower in B2GP-PLYP-D3(BJ), by up to 0.56 eV. The relaxed CrBr3⁺ is taken as the triplet in every method. ωB97M-V is 0.42 eV from CCSD(T) for this value, so the main value is unsure. Its own record has more doubts.", "ωB97M-V": 10.02, "PBE0-D3(BJ)": 9.74, "r²SCAN-D4": 9.27, "B2GP-PLYP-D3(BJ)": 10.08, "CCSD(T)": 9.6}, {"member": "CrBr4", "note": "ωB97M-V is 0.59 eV from CCSD(T) for this value, so the main value is unsure. CCSD(T) is unsure, since its triples move it by 0.86 eV for this value. Its own record has more doubts.", "ωB97M-V": 10.07, "PBE0-D3(BJ)": 9.75, "r²SCAN-D4": 9.3, "B2GP-PLYP-D3(BJ)": 9.61, "CCSD(T)": 9.48}], "agreement": {"margin": 0.05, "all methods": {"on_each_member's_sign": {"agree": 4, "disagree": 0}, "on_each_pair's_order": {"agree": 5, "disagree": 0, "too_close_to_tell": 1}}, "PBE0-D3(BJ) against ωB97M-V": {"on_each_member's_sign": {"agree": 4, "disagree": 0}, "on_each_pair's_order": {"agree": 5, "disagree": 0, "too_close_to_tell": 1}, "mean_difference": -0.175, "mean_absolute_difference_as_percent_of_the_mean_size": 2.5, "mean_absolute_difference_in_changes_between_members_as_percent_of_their_mean_size": 22.3}, "r²SCAN-D4 against ωB97M-V": {"on_each_member's_sign": {"agree": 4, "disagree": 0}, "on_each_pair's_order": {"agree": 5, "disagree": 0, "too_close_to_tell": 1}, "mean_difference": -0.495, "mean_absolute_difference_as_percent_of_the_mean_size": 5.8, "mean_absolute_difference_in_changes_between_members_as_percent_of_their_mean_size": 45.3}, "B2GP-PLYP-D3(BJ) against ωB97M-V": {"on_each_member's_sign": {"agree": 4, "disagree": 0}, "on_each_pair's_order": {"agree": 5, "disagree": 0, "too_close_to_tell": 1}, "mean_difference": -0.16, "mean_absolute_difference_as_percent_of_the_mean_size": 2.4, "mean_absolute_difference_in_changes_between_members_as_percent_of_their_mean_size": 31.7}, "CCSD(T) against ωB97M-V": {"on_each_member's_sign": {"agree": 4, "disagree": 0}, "on_each_pair's_order": {"agree": 5, "disagree": 0, "too_close_to_tell": 1}, "mean_difference": -0.298, "mean_absolute_difference_as_percent_of_the_mean_size": 3.3, "mean_absolute_difference_in_changes_between_members_as_percent_of_their_mean_size": 33.2}}}, {"quantity": "the adiabatic electron affinity, in eV", "methods_and_checks": ["Single points in PySCF, in a triple-zeta basis with diffuse functions (quadruple zeta for CCSD(T)), on ωB97X-D3(BJ) structures, with a shared spin–orbit shift and, unless the value is vertical, zero-point energy. A member may never have been made. Each ion has the lowest form that any start reached. Other isomers weren't searched for, and may lie lower. The check that follows covers only the members that are marked as within it. On 36 measured adiabatic electron affinities of transition metals' compounds (mostly oxides and carbonyls, with only two halides), ωB97M-V is off by a mean of 0.20 eV (9.8%), which passes the limit of 12% that was set beforehand, as do its trends."], "members": [{"member": "CrBr", "note": "The quintet of CrBr⁻ lies too close to its septet to be sure of its spin.", "ωB97M-V": 1.15, "PBE0-D3(BJ)": 1.24, "r²SCAN-D4": 1.3, "B2GP-PLYP-D3(BJ)": 1.15, "CCSD(T)": 1.24}, {"member": "CrBr2", "ωB97M-V": 2.75, "PBE0-D3(BJ)": 2.76, "r²SCAN-D4": 2.72, "B2GP-PLYP-D3(BJ)": 2.8, "CCSD(T)": 2.72}, {"member": "CrBr3", "ωB97M-V": 4.05, "PBE0-D3(BJ)": 3.77, "r²SCAN-D4": 3.43, "B2GP-PLYP-D3(BJ)": 3.82, "CCSD(T)": 3.87}, {"member": "CrBr4", "note": "ωB97M-V is 0.44 eV from CCSD(T) for this value, so the main value is unsure. CCSD(T) is unsure, since its triples move it by 0.82 eV for this value. Its own record has more doubts.", "ωB97M-V": 4.38, "PBE0-D3(BJ)": 4.06, "r²SCAN-D4": 3.62, "B2GP-PLYP-D3(BJ)": 3.62, "CCSD(T)": 3.94}], "agreement": {"margin": 0.05, "all methods": {"on_each_member's_sign": {"agree": 4, "disagree": 0}, "on_each_pair's_order": {"agree": 5, "disagree": 1}}, "PBE0-D3(BJ) against ωB97M-V": {"on_each_member's_sign": {"agree": 4, "disagree": 0}, "on_each_pair's_order": {"agree": 6, "disagree": 0}, "mean_difference": -0.125, "mean_absolute_difference_as_percent_of_the_mean_size": 5.7, "mean_absolute_difference_in_changes_between_members_as_percent_of_their_mean_size": 13.8}, "r²SCAN-D4 against ωB97M-V": {"on_each_member's_sign": {"agree": 4, "disagree": 0}, "on_each_pair's_order": {"agree": 6, "disagree": 0}, "mean_difference": -0.315, "mean_absolute_difference_as_percent_of_the_mean_size": 12.7, "mean_absolute_difference_in_changes_between_members_as_percent_of_their_mean_size": 30.2}, "B2GP-PLYP-D3(BJ) against ωB97M-V": {"on_each_member's_sign": {"agree": 4, "disagree": 0}, "on_each_pair's_order": {"agree": 5, "disagree": 1}, "mean_difference": -0.235, "mean_absolute_difference_as_percent_of_the_mean_size": 8.4, "mean_absolute_difference_in_changes_between_members_as_percent_of_their_mean_size": 24.2}, "CCSD(T) against ωB97M-V": {"on_each_member's_sign": {"agree": 4, "disagree": 0}, "on_each_pair's_order": {"agree": 6, "disagree": 0}, "mean_difference": -0.14, "mean_absolute_difference_as_percent_of_the_mean_size": 6.0, "mean_absolute_difference_in_changes_between_members_as_percent_of_their_mean_size": 15.8}}}, {"quantity": "the peak of the total cross section for ionisation by electrons, in Å²", "methods_and_checks": ["The binary-encounter-Bethe (BEB) model, on PySCF's Hartree–Fock orbitals with its threshold moved to DFT's ionisation energy, or on G₀W₀'s levels from ωB97X-D3(BJ). Both have core potentials beyond Ne. On 1 measured peak cross section of a transition metal's compound, BEB on Hartree–Fock's levels is off by 0.30 Å² (2.0%), but that is too few to judge."], "members": [{"member": "CrBr", "BEB on Hartree–Fock's levels": 8.56, "BEB on G₀W₀'s levels": 9.39}, {"member": "CrBr2", "BEB on Hartree–Fock's levels": 11.2, "BEB on G₀W₀'s levels": 12.0}, {"member": "CrBr3", "BEB on Hartree–Fock's levels": 14.3, "BEB on G₀W₀'s levels": 15.7}, {"member": "CrBr4", "note": "In the reference determinant of B2GP-PLYP-D3(BJ), CrBr4 is a mixture of spins (⟨S²⟩ is 2.25, against 2.00 for a pure triplet), which makes B2GP-PLYP-D3(BJ) less sure.", "BEB on Hartree–Fock's levels": 17.6, "BEB on G₀W₀'s levels": 20.0}], "agreement": {"BEB on G₀W₀'s levels against BEB on Hartree–Fock's levels": {"on_each_member's_sign": {"agree": 4, "disagree": 0}, "on_each_pair's_order": {"agree": 6, "disagree": 0}, "mean_difference": 1.36, "mean_absolute_difference_as_percent_of_the_mean_size": 10.5, "mean_absolute_difference_in_changes_between_members_as_percent_of_their_mean_size": 17.8}}}, {"quantity": "the mean static electronic polarisability, in Å³", "methods_and_checks": ["ωB97M-V without its VV10 term, in PySCF, with all electrons in x2c-TZVPPall and diffuse functions. The polarisability is the electronic part alone, from the dipole in small static fields. The check that follows covers only the members that are marked as within it. On 16 measured polarisabilities (of hydrides, halides, three metallocenes and OsO4), ωB97M-V is off by a mean of 0.31 Å³ (3.6%), which passes the limit of 6% that was set beforehand, as do its trends."], "members": [{"member": "CrBr", "ωB97M-V": 9.72}, {"member": "CrBr2", "ωB97M-V": 11.5}, {"member": "CrBr3", "ωB97M-V": 15.6}, {"member": "CrBr4", "note": "In the reference determinant of B2GP-PLYP-D3(BJ), CrBr4 is a mixture of spins (⟨S²⟩ is 2.25, against 2.00 for a pure triplet), which makes B2GP-PLYP-D3(BJ) less sure.", "ωB97M-V": 19.3}]}]}